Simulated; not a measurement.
{"formula": "ZrRu3Ga2", "space_group": "P4/mmm", "property": "relaxed structure and formation energy", "method": {"name": "r²SCAN", "program": "dft", "known_error": "On alloys and other crystals with few anions or none in our tests, it missed measured formation enthalpies by 0.05 eV per atom and volumes by 1.5% on average. Its competing phases and elements may have used any of our builds. Put on one zero, their energies agreed within 0.13 meV per atom in nine of ten, but about one magnetic run in fifty ended in another state."}, "notes": ["A learned potential took the relaxation's first steps, and DFT finished it. No distortion of lower symmetry was looked for, except any that an order of spins or orbitals brings, so the crystal may be unstable against one.", "The hull is built from a list of measured and predicted phases of these elements, in the same method. Most of those were relaxed by a learned potential and then loosely by DFT, which in a few left the potential's cell as it was.", "In our tests the cohesive energies of 22 transition metals missed by 0.4 eV per atom on average, and a compound carries its elements' errors in proportion.", "The states at the Fermi level are averaged over about 0.1 eV.", "A label such as Ru1 counts that element's sites, in the structure's order.", "The formation energy is relative to ω-Zr (lower in r²SCAN than its usual form), hcp Ru and α-Ga."], "values": {"formation_energy_eV_per_atom": -0.471, "energy_above_hull_meV_per_atom": 78, "cohesive_energy_eV_per_atom": 5.51, "band_gap_eV": 0.0, "states_at_fermi_level_per_eV_per_atom": 0.55, "unenhanced_sommerfeld_coefficient_mJ_per_K2_per_mol_of_atoms": 1.29, "density_g_per_cm3": 9.99, "volume_Å3_per_atom": 14.79, "magnetic_order": "none", "dimensions_of_bonding": 3, "is_polar": false, "nearest_neighbours_Å": {"Ru–Ga": 2.64, "Zr–Ru": 2.75}, "neighbours": {"Zr": "8 Ru at 2.75 Å, 2 Ga at 3.08 Å and 4 Zr at 3.14 Å", "Ru1": "8 Ga at 2.64 Å and 6 Ru (2 at 2.88 and 4 at 3.14 Å)", "Ru2": "4 Ga at 2.65 Å, 4 Zr at 2.75 Å and 5 Ru (1 at 2.88 and 4 at 3.14 Å)", "Ga": "8 Ru (4 at 2.64 and 4 at 2.65 Å), 1 Ga at 2.87 Å and 1 Zr at 3.08 Å"}, "lowest_mixture_of_other_formulas": [{"formula": "ZrRu4Ga3", "space_group": "R-3m", "share_of_atoms": 0.667, "formation_energy_eV_per_atom": -0.488, "structure_is_from": "Alexandria"}, {"formula": "Ru2ZrGa", "space_group": "Fm-3m", "share_of_atoms": 0.333, "formation_energy_eV_per_atom": -0.598, "structure_is_from": "the Materials Project"}], "energy_above_that_mixture_meV_per_atom": 54}, "structure": {"cell": {"a": 3.135, "c": 9.025}, "sites": [["Zr", "1a", 0, 0, 0], ["Ru", "1d", 0.5, 0.5, 0.5], ["Ru", "2h", 0.5, 0.5, 0.1811], ["Ga", "2g", 0, 0, 0.341]], "relaxed_in": "r²SCAN", "before_relaxation": {"source": "a calculated one from the Alexandria database", "space_group": "P4/mmm", "cell": {"a": 3.168, "c": 9.091}, "sites": [["Zr", "1a", 0, 0, 0], ["Ru", "1d", 0.5, 0.5, 0.5], ["Ru", "2h", 0.5, 0.5, 0.1809], ["Ga", "2g", 0, 0, 0.3403]]}}, "notes_on_the_results": {"notes": ["The crystal lies 78 meV per atom above another structure of this formula, one built by analogy with a form of HfRu₃Ga₂, in space group P-3m1. That structure has a formation energy of −0.549 eV per atom and 14.7 Å³ per atom, and is listed with 6 atoms in its primitive cell. On its own mesh of k-points, that structure's gap is zero in r²SCAN.", "No lower state came from starting with parallel or opposed spins."]}, "run_times": {"relaxation_and_ground_state": ["The learned potential PET-MAD, first guess at the structure, which DFT may not use (6 atoms): 14 s on 4 vCPUs (AMD EPYC).", "r²SCAN single point, 12 runs: from 8 s (6 atoms, 392 k-points, light settings) to 35 s (12 atoms, 200 k-points, spin-polarised, light settings) on 4 vCPUs (Intel Xeon), summing to 3.4 min.", "r²SCAN relaxation (6 atoms, 432 k-points, 5 steps): 16 s on 4 vCPUs (Intel Xeon).", "r²SCAN relaxation (6 atoms, 968 k-points, 4 steps): 11 s on 16 vCPUs (Intel Xeon).", "r²SCAN single point with band energies (6 atoms, 486 k-points, bands at 234 k-points): 17 s on 4 vCPUs (Intel Xeon).", "Together these used 20 vCPU-minutes."]}}